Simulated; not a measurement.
{"series": "Loss of OMe from Sb(OMe)Z2 as a radical, in the gas", "what_changes": "the ligand Z, which stays", "about": "These values are gathered from the members' own records, and the series may have further members that aren't given here. A pair of members is compared in the methods that have both. The methods disagree on it if two put it in opposite orders, each by more than any stated margin, and it's otherwise too close to tell if one is within that margin. Signs are counted likewise. A percentage is null where the mean size is within the margin. Agreement between methods doesn't show that they're right.", "quantities": [{"quantity": "the reaction's enthalpy at 298 K, in kJ/mol", "methods_and_checks": ["Single points, in Gaussian bases, on PBE0-D3(BJ) structures, with shared vibrational and spin–orbit terms. CCSD(T) is in a triple-zeta basis, with MP2's correction to quadruple zeta. A member may never have been made. The check that follows covers only the members that are marked as within it. On 36 measured main-group bond enthalpies (nearly all to H, halogens or alkyls, and none of them to Ga or In), ωB97M-V is off by a mean of 10 kJ/mol (3.1%), and passes the marks that were set beforehand."], "members": [{"member": "SbH2(OMe) (Z = H)", "ωB97M-V": 262.4, "PBE0-D3(BJ)": 251.8, "r²SCAN-D4": 247.3, "ωB97M(2)": 273.6, "CCSD(T)": 271.3}, {"member": "SbMe2(OMe) (Z = Me)", "ωB97M-V": 283.9, "PBE0-D3(BJ)": 271.6, "r²SCAN-D4": 269.5, "ωB97M(2)": 295.5, "CCSD(T)": 293.4}, {"member": "SbCl2(OMe) (Z = Cl)", "ωB97M-V": 298.0, "PBE0-D3(BJ)": 286.1, "r²SCAN-D4": 285.6, "ωB97M(2)": 311.5, "CCSD(T)": 309.1}, {"member": "Sb(OMe)3 (Z = OMe, methoxo)", "ωB97M-V": 313.2, "PBE0-D3(BJ)": 299.1, "r²SCAN-D4": 297.8, "ωB97M(2)": 323.6, "CCSD(T)": 323.5}], "agreement": {"margin": 4.0, "all methods": {"on_each_member's_sign": {"agree": 4, "disagree": 0}, "on_each_pair's_order": {"agree": 6, "disagree": 0}}, "PBE0-D3(BJ) against ωB97M-V": {"on_each_member's_sign": {"agree": 4, "disagree": 0}, "on_each_pair's_order": {"agree": 6, "disagree": 0}, "mean_difference": -12.2, "mean_absolute_difference_as_percent_of_the_mean_size": 4.2, "mean_absolute_difference_in_changes_between_members_as_percent_of_their_mean_size": 6.5}, "r²SCAN-D4 against ωB97M-V": {"on_each_member's_sign": {"agree": 4, "disagree": 0}, "on_each_pair's_order": {"agree": 6, "disagree": 0}, "mean_difference": -14.3, "mean_absolute_difference_as_percent_of_the_mean_size": 5.0, "mean_absolute_difference_in_changes_between_members_as_percent_of_their_mean_size": 5.8}, "ωB97M(2) against ωB97M-V": {"on_each_member's_sign": {"agree": 4, "disagree": 0}, "on_each_pair's_order": {"agree": 6, "disagree": 0}, "mean_difference": 11.7, "mean_absolute_difference_as_percent_of_the_mean_size": 4.0, "mean_absolute_difference_in_changes_between_members_as_percent_of_their_mean_size": 5.8}, "CCSD(T) against ωB97M-V": {"on_each_member's_sign": {"agree": 4, "disagree": 0}, "on_each_pair's_order": {"agree": 6, "disagree": 0}, "mean_difference": 9.95, "mean_absolute_difference_as_percent_of_the_mean_size": 3.4, "mean_absolute_difference_in_changes_between_members_as_percent_of_their_mean_size": 4.4}}}, {"quantity": "the length of the bond that breaks, in Å", "methods_and_checks": ["Relaxed in PBE0-D3(BJ), in the DFT code. On 33 measured gas-phase bond lengths, PBE0-D3(BJ) is off by a mean of 0.009 Å (0.5%), and passes the marks that were set beforehand."], "members": [{"member": "SbH2(OMe) (Z = H)", "PBE0-D3(BJ)": 1.961}, {"member": "SbMe2(OMe) (Z = Me)", "PBE0-D3(BJ)": 1.979}, {"member": "SbCl2(OMe) (Z = Cl)", "PBE0-D3(BJ)": 1.925}, {"member": "Sb(OMe)3 (Z = OMe, methoxo)", "PBE0-D3(BJ)": 1.96}]}]}